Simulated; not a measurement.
{"formula": "Sc2O2S", "space_group": "P6_3/mmc", "property": "point defect", "of": {"defect": "Mg on Sc's site"}, "method": {"name": "DD-RSH-CAM supercell at one k-point, with the atoms held where r²SCAN left them after a search in PBEsol, and corrected for its size", "program": "VASP 6.6.1, with our DFT code for the band gap and the permittivities, and pydefect 0.10.1 for the correction", "known_error": "Four deep acceptors' levels were 0.4 to 1.2 eV deeper than measured."}, "notes": ["Charges from +1 to −1 were calculated, in a supercell of 90 atoms whose images lie 10.6 Å apart. There, at one mean-value k-point, away from Γ, VASP relaxed ten defect structures with PBEsol, and then, with r²SCAN, the best at each charge that the defect held. A relaxation stops, often at its first step in the second functional, once it is predicted to gain under 4 meV more in the first or 8 meV in the second, and that gain is counted. One that runs out of steps may have up to 50 meV left. The size correction (after Kumagai and Oba) uses a static permittivity of 15.2 to 19.6 by axis.", "The remaining notes are on the crystal's structure and ground state.", "The gap in r²SCAN is typically 20 to 30% too narrow, by our tests."], "caution": "Some of these results are doubtful; see the notes after them.", "values": {"stable_charges": null, "transition_levels": null}, "structure": {"cell": {"a": 3.528, "c": 12.543}, "sites": [["Sc", "4f", "1/3", "2/3", 0.1065], ["O", "4f", "1/3", "2/3", 0.5652], ["S", "2b", 0, 0, 0.25]], "relaxed_in": "r²SCAN", "starting_structure": "a measured one from the Crystallography Open Database"}, "ground_state": {"method": "r²SCAN", "program": "our DFT code", "energy_above_hull_meV_per_atom": 0, "magnetic_order": "none"}, "notes_on_the_results": {"notes": ["VASP then ran DD-RSH-CAM on two of the defect's structures and on the perfect cell, with the atoms held. Those are the states that were stable in r²SCAN or might become so, and the hybrid hasn't tested any other charge. The valence-band top is the perfect cell's highest level, moved by r²SCAN's step from its k-point to the true top, and the gap of 3.8 eV is DD-RSH-CAM's by our DFT code. DD-RSH-CAM's share of exact exchange falls from 100% at short range to 17% at long range, which is the inverse of the crystal's electronic permittivity, and is half way between at 0.3 Å.", "Its levels in DD-RSH-CAM aren't settled, since at a charge of 0 a carrier has a wide orbital, which in so small a cell gains up to 0.3 eV too much by exchange with itself.", "Counting from the valence-band top, the study from r²SCAN's energies, in HSE06's gap of 3.2 eV, has (0/−1) shallow, about 0.061 eV from the valence-band top by a hydrogen-like model.", "These further numbers aren't settled. By DD-RSH-CAM's own states, at 0 and −1, (0/−1) lies 0.54 eV above the valence-band top. The energy of so spread a hole depends on the cell. At its one k-point, the perfect crystal's highest filled level lies 0.20 eV below the valence-band top, and the hole gains up to 0.29 eV by exchange with itself."]}, "run_times": {"this_property": ["Our DFT code, r²SCAN DFPT permittivity and Born charges with their ground state (10 atoms, 98 k-points, further k-points of its own for the field's response): 33 s on 4 vCPUs (AMD EPYC).", "Our DFT code, RPA@r²SCAN dielectric matrix at one q-point with its ground state (10 atoms, 9 k-points, 1,214 empty bands, 150 eV screening cutoff): 13 s on 16 vCPUs (AMD EPYC).", "Our DFT code, DD-RSH-CAM single point (10 atoms, 98 k-points): 21 s on 16 vCPUs (AMD EPYC).", "Our DFT code, DD-RSH-CAM's screened stand-in single point with band energies (10 atoms, 98 k-points, bands at 1 k-point): 34 s on 16 vCPUs (AMD EPYC).", "Our DFT code, r²SCAN single point (10 atoms, 98 k-points): 7 s on 4 vCPUs (AMD EPYC).", "Our DFT code, HSE06 single point with band energies (10 atoms, 98 k-points, bands at 1 k-point): 37 s on 16 vCPUs (AMD EPYC).", "Our DFT code, r²SCAN single point with band energies (10 atoms, 192 k-points, bands at 4 k-points): 7 s on 4 vCPUs (AMD EPYC).", "Our DFT code, r²SCAN DFPT Γ-point phonons, permittivity and Born charges with their ground state (10 atoms, 98 k-points, further k-points of its own for the field's response): 21 s on 16 vCPUs (AMD EPYC).", "pydefect, finite-size charge corrections, 11 runs: 2 to 4 s each on 4 vCPUs, summing to 27 s.", "Its runs, timed or not, include those on the perfect crystal, and the semilocal search for the defect's structures."]}}